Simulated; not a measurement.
{"film": "amorphous In–Zn oxide (In:Zn = 5:1)", "defect": "an oxygen vacancy", "method": "Plane-wave PAW DFT in VASP 6.6.1, with the potentials In_d, Ga_d_GW, Zn, O and H, at 450 eV, in a periodic amorphous cell of about 72 metal atoms, made self-consistent at the one k-point (¼, ¼, ¼). Each run begins with a rough one in PBEsol, which in a charged cell gives a BRMIX warning, as it starts from neutral atoms. Every run is a single point at a structure that r²SCAN relaxed in our DFT code, in a cell that a learned potential had quenched. A defect's structure is a minimum from a search about one site. It needn't be the lowest there, nor its charge the stable one. The cell has one defect for about 100 O, and a uniform background cancels any charge. Its O are matched to the perfect film's by the least movement, which also names any vacant site, and a distance from the defect is from the nearest of that site and its H. r²SCAN and LAK are meta-GGAs, and HSE06 is a screened hybrid. A quadrupole coupling, as NMR sees it, is C_Q = eQV_zz/h, where V_zz is the largest principal value in size of the electric field gradient at the nucleus, with the atoms at rest and no spin. η is that tensor's asymmetry, from 0 to 1, and near 1 the sign of C_Q means little. Q is 2.85783 for ²H, −25.58 for ¹⁷O, 772 for ¹¹⁵In, 107 for ⁷¹Ga and 122 for ⁶⁷Zn, in mb (Pyykkö, Mol. Phys. 116, 1328, 2018), the last good to 8%. The cores are frozen, so their polarisation is left out. The atoms described are any H, any hydroxyl's O, the nearest metal to any H on metal and, where electrons are trapped, the nearby metal or pair of metals whose spheres gain most s electrons in r²SCAN. Beside an H, those must also match the metals that hold the electrons in our DFT code. If that leaves no O or no metal, the most changed one is added, which is that within 4 Å whose 1s level the defect moves most, up or down. In, Ga and Zn count as bonded to O within 2.65, 2.35 and 2.5 Å, and to H within 2.45, 2.2 and 2.25, and H to O within 1.3.", "film's_making": "The film is modelled by 7 cubic, periodic and stoichiometric cells of 174 atoms, with no surface and no hydrogen of their own. A learned potential cooled each from a melt, at 30 K/ps from 1,900 to 700 K, at no pressure. Most compositions were cooled more slowly, but those like this one then tend to crystallise. 1 more of this film's cells was dropped for beginning to crystallise. r²SCAN relaxed the cells to zero pressure, though a cube keeps a shear stress of about 1 GPa, and aged them: it put a vacancy (neutral, and +2) or a proton at each O, or a hydride beside each metal atom, relaxed, undid that and relaxed again, and kept any form that was over 0.04 eV lower with no O–O or metal–metal bond. A wider search can still find lower ones. A sputtered or ALD film isn't made so, and its structure may differ.", "known_errors": "Against PySCF's r²SCAN with all electrons in 11 small molecules, the gradients at In, Ga and Zn were on average 10 to 12% too small with the usual potentials, and 2 to 4% with semicore ones, which free the next s and p shells. With either they were about 4% too small at O, and 3% too large at H. In four cells of amorphous InGaZnO₄, semicore potentials raised In's by 10%, Ga's by 9% and Zn's by 4%. No value here is corrected for that. In five defects' cells with the usual potentials, a cutoff of 600 eV or four k-points moved an element's in r²SCAN by under 1% on average. No larger cell was tried, and no second code has repeated a film.", "lab_check": "Against seven measured couplings of Zn, Ga and O in crystalline oxides and hydroxides, r²SCAN's median miss was 20%, which misses our bar of 15%, LAK's 20% and HSE06's 18%. r²SCAN's were 20 to 26% too small at three Ga, 43% at the one Zn, and up to 17% too large at three O. With semicore potentials, which we tried afterwards, its median miss was 18%. We found none at In or H, or in a film.", "series": "Quadrupole couplings: oxygen vacancies in amorphous In–Zn oxide (In:Zn = 5:1)", "cell": {"name": "cell 4, site 150", "atoms_with_no_defect": "In60 Zn12 O102", "side_Å": 13.25, "film's_density_g/cm³": 6.63}, "charge": "0", "metals_about_the_vacant_site_in_the_perfect_film": "In3", "atoms_within_4_Å_of_the_defect_or_described_below,_by_their_numbers_in_this_cell,_xyz_in_Å": "the vacant site: 0.00 0.00 0.00; In 51: 0.33 0.05 -1.54; In 1: -1.49 -0.91 0.69; In 42: 1.53 -0.26 1.42; O 130: -0.44 -0.67 2.66; O 129: 1.23 1.67 2.12; O 166: -2.94 0.66 0.41; O 119: -0.94 -2.90 0.14; O 154: 0.77 2.97 -0.23; O 111: -1.24 0.88 -2.70; O 75: 1.80 -2.31 1.04; O 168: 0.79 -2.08 -2.25; O 80: 3.17 0.65 0.40; O 161: 1.87 0.91 -2.58; In 2: -2.87 1.66 -1.50; In 19: 0.96 -3.47 -0.55; Zn 65: -0.63 3.60 0.84; In 23: -0.33 1.40 3.49; O 149: -3.15 -2.01 1.25; In 27: 2.62 2.80 0.94", "about_this_form": ["In r²SCAN this form's highest filled level lies 0.3 to 0.7 eV under the conduction edge. "], "nuclei": [{"nucleus": "¹⁷O of atom 168", "is": "the most changed O within 4 Å", "neighbours_(and_how_many_O_each_metal_has)": "Zn at 1.97 Å (4 O), In at 2.12 Å (6 O), In at 2.21 Å (6 O), In at 2.29 Å (3 O)", "from_the_defect_Å": 3.16, "in_the_perfect_film": "Zn at 1.98 Å (4 O), In at 2.13 Å (4 O), In at 2.14 Å (6 O), In at 2.23 Å (6 O)", "moved_from_there_Å": 0.05, "in_the_perfect_film_in_r²SCAN": {"C_Q_MHz": -2.13, "η": 0.7}, "C_Q_MHz": {"r²SCAN": 2.02, "LAK": 1.91, "HSE06": -2.15}, "η": {"r²SCAN": 0.98, "LAK": 0.96, "HSE06": 0.89}}, {"nucleus": "¹¹⁵In of atom 51", "is": "a metal with a share of the trapped electrons", "neighbours": "O at 2.04, 2.12 and 2.29 Å; nearest metal In at 3.03 Å", "from_the_defect_Å": 1.57, "in_the_perfect_film": "O at 2.00, 2.02, 2.06 and 2.13 Å; nearest metal Zn at 3.27 Å", "moved_from_there_Å": 0.45, "s_electrons_gained_in_r²SCAN": 0.12, "in_the_perfect_film_in_r²SCAN": {"C_Q_MHz": -204, "η": 0.95}, "C_Q_MHz": {"r²SCAN": -331, "LAK": -343, "HSE06": -354}, "η": {"r²SCAN": 0.94, "LAK": 0.89, "HSE06": 0.91}}], "other_atoms_within_4_Å": {"columns": "the atom (and its neighbours), its distance from the defect in Å, C_Q in MHz in the perfect film in r²SCAN, the same here in r²SCAN, LAK and HSE06, and η here in r²SCAN", "rows": ["In 1 (4 O, was 5 O) 1.88 -327 278 280 294 0.43", "In 42 (5 O, was 6 O) 2.10 190 -251 -247 -269 0.53", "O 130 (In4) 2.78 2.56 -2.40 -2.21 2.54 0.96", "O 129 (In3) 2.96 5.36 5.60 5.23 5.88 0.42", "O 166 (In4) 3.04 1.89 -2.29 -2.11 2.48 1.00", "O 119 (In3Zn) 3.05 2.20 2.04 1.87 2.23 0.55", "O 154 (In2Zn) 3.07 3.57 2.25 2.03 2.45 0.57", "O 111 (In4) 3.10 -1.97 1.41 1.27 1.48 0.64", "O 75 (In3Zn) 3.11 2.15 2.51 2.22 2.74 0.90", "O 80 (In4) 3.26 -1.60 1.68 1.52 1.77 0.51", "O 161 (In3) 3.31 4.25 4.83 4.42 5.11 0.64", "In 2 (6 O) 3.64 147 126 124 134 0.77", "In 19 (6 O) 3.64 204 177 177 185 0.82", "Zn 65 (4 O) 3.74 -25.8 -25.2 -25.4 -26.3 0.83", "In 23 (5 O) 3.78 231 232 229 242 0.25", "O 149 (In3Zn) 3.94 4.34 3.92 3.54 4.21 0.27", "In 27 (6 O) 3.95 -71 -80 -80 -84 0.56"]}, "run_times": ["r²SCAN ground state, with core levels and field gradients, in VASP, 2 runs (173 to 174 atoms): 455 to 573 s each on 16 vCPUs (Intel Xeon).", "LAK ground state, with core levels and field gradients, in VASP (173 atoms): 701 s on 16 vCPUs (AMD EPYC).", "HSE06 ground state, with core levels and field gradients, in VASP (173 atoms): 3,323 s on 16 vCPUs (AMD EPYC)."]}